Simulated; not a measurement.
{"formula": "Li2Sc2PaSe6", "space_group": "C2/m", "property": "effective masses", "method": {"name": "r²SCAN without spin–orbit coupling or phonons, as the bare bands' conductivity masses, averaged over each edge's carriers at 300 K", "program": "The DFT code and BoltzTraP2 26.3.1", "known_error": "We have no test on magnets or on bands as narrow as its holes', whose masses depend strongly on the functional, and whose real carriers often hop as small polarons."}, "notes": ["A carrier's mass is the harmonic mean over directions.", "The distance to the next band is the least at one k-point, among the states within 0.1 eV of the edge.", "A density-of-states mass is that of one band with both spins which would hold as many carriers.", "The moments are held in their order, which a real crystal may have lost at 300 K. Another order, even of nearly the same energy, can halve or double a heavy mass.", "Values are capped at 50 mₑ. A heavier mass is only rough, and the interpolation's noise can make it far too light.", "In reality an actinide's 5f bands are much changed by spin–orbit coupling and by correlation, which are left out, so the figures for any edge that is made of them are only a rough guide.", "Coordinates of k are in the reciprocal axes of the conventional cell.", "The remaining notes are on the crystal's structure and ground state.", "Few compounds of Pa have been made, so a missing competing phase is likelier than usual.", "A partly filled 5f shell has several states in r²SCAN, and a calculation can end in one that is up to 0.1 eV per atom above the lowest, with another gap and another ranking of the magnetic orders.", "r²SCAN puts the filled 5f levels of protactinium too high and the empty ones too low, so the real gap may be much wider than r²SCAN's.", "The ground state's two gaps alone don't show whether spin–orbit coupling has inverted the bands.", "With spin–orbit coupling a gap in r²SCAN is usually too narrow, unless the bands are inverted, so it needn't be nearer the real one than the gap without.", "r²SCAN can choose the wrong magnetic order, or give one to a crystal that really has none."], "caution": "Some of these results are doubtful; see the notes after them.", "values": {"electron_mass_mₑ": 0.89, "electron_masses_by_direction_mₑ": {"at 7° from [10−1]": 0.72, "along b": 0.94, "at 7° from [101]": 1.1}, "electron_density_of_states_mass_mₑ": 1.1, "effective_density_of_conduction_states_at_300_K_per_cm3": 2.9e+19, "conduction_bottom_at": "zone-boundary point k = (0.5, 0.5, −0.5)", "distance_to_the_next_conduction_band_of_its_spin_eV": 0.22, "distance_to_the_conduction_bottom_of_the_other_spin_eV": 0.09, "hole_mass_mₑ": 49, "hole_masses_by_direction_mₑ": {"at 13° from a": 30, "along b": "over 50", "at 13° from the normal to the ab plane": "over 50"}, "hole_density_of_states_mass_mₑ": 14, "effective_density_of_valence_states_at_300_K_per_cm3": 1.3e+21, "valence_top_at": "Γ", "distance_to_the_next_valence_band_of_its_spin_eV": 1.62, "distance_to_the_valence_top_of_the_other_spin_eV": 1.57}, "structure": {"cell": {"a": 6.85, "b": 11.919, "c": 6.855, "beta": 109.72}, "sites": [["Li", "4g", 0, 0.1676, 0], ["Sc", "4h", 0, 0.3341, 0.5], ["Pa", "2c", 0, 0, 0.5], ["Se", "4i", 0.2635, 0, 0.2573], ["Se", "8j", 0.2491, 0.3252, 0.2588]], "relaxed_in": "r²SCAN", "starting_structure": "a calculated one from the Alexandria database"}, "ground_state": {"method": "r²SCAN", "program": "dft", "energy_above_hull_meV_per_atom": 23, "magnetic_order": "ferromagnetic", "kind_of_order_is_decided_in_this_method": false}, "notes_on_the_results": {"notes": ["Spin–orbit coupling, which is left out, takes much of r²SCAN's gap, so the real masses may be far from these, and even several times lighter.", "Holes, whose edge lies at Γ: 30.5 mₑ at 13° from a, 66 along b and 74 at 13° from the normal to the ab plane, with a harmonic mean of 48.7. Their density-of-states mass, that of one band with both spins which would hold as many carriers as all their valleys do, is 13.9 mₑ. At the edge's own wavevector, the next band of its spin lies 1.68 eV lower. Among the states within 0.1 eV of the edge, that vertical distance falls to about 1.62 eV. The other spin's edge lies about 1.57 eV lower.", "HSE06 puts the valence top at zone-boundary point k = (0, 1, 0), so the holes' masses may differ from these.", "The gap of these bands, 0.29 eV, is well under HSE06's, 1.63, so their edges may be other states than the real ones, or have other shapes.", "The remaining notes are on the crystal's structure and ground state.", "The ground state's moments on protactinium are the spins alone, without the orbital moments that spin–orbit coupling brings. The real moments on protactinium, and their order, may be quite different, or they may vanish.", "The magnetic order is undecided, since the lowest states are too close to rank with confidence."]}, "run_times": {"this_property": ["r²SCAN single point with band energies, 5 runs (11 atoms, 192 k-points, spin-polarised): from 26 s (bands at 258 k-points) to 61 s (bands at 320 k-points) on 16 vCPUs, summing to 4.0 min.", "BoltzTraP2, band interpolation and Boltzmann transport (11 atoms, 7 bands, 561 irreducible k-points): 6 s on 4 vCPUs (Intel Xeon).", "Together these used 64 vCPU-minutes."]}}